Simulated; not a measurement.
{"film": "amorphous In–Zn oxide (In:Zn = 1:2)", "defect": "one added H", "method": "Plane-wave PAW DFT in VASP 6.6.1, with the potentials In_d, Ga_d_GW, Zn, O and H, at 450 eV, in a periodic amorphous cell of about 72 metal atoms, made self-consistent at the one k-point (¼, ¼, ¼). Each run begins with a rough one in PBEsol, which in a charged cell gives a BRMIX warning, as it starts from neutral atoms. Every run is a single point at a structure that r²SCAN relaxed in our DFT code, in a cell that a learned potential had quenched. A defect's structure is a minimum from a search about one site. It needn't be the lowest there, nor its charge the stable one. The cell has one defect for about 100 O, and a uniform background cancels any charge. Its O are matched to the perfect film's by the least movement, which also names any vacant site, and a distance from the defect is from the nearest of that site and its H. r²SCAN and LAK are meta-GGAs, and HSE06 is a screened hybrid. A quadrupole coupling, as NMR sees it, is C_Q = eQV_zz/h, where V_zz is the largest principal value in size of the electric field gradient at the nucleus, with the atoms at rest and no spin. η is that tensor's asymmetry, from 0 to 1, and near 1 the sign of C_Q means little. Q is 2.85783 for ²H, −25.58 for ¹⁷O, 772 for ¹¹⁵In, 107 for ⁷¹Ga and 122 for ⁶⁷Zn, in mb (Pyykkö, Mol. Phys. 116, 1328, 2018), the last good to 8%. The cores are frozen, so their polarisation is left out. The atoms described are any H, any hydroxyl's O, the nearest metal to any H on metal and, where electrons are trapped, the nearby metal or pair of metals whose spheres gain most s electrons in r²SCAN. Beside an H, those must also match the metals that hold the electrons in our DFT code. If that leaves no O or no metal, the most changed one is added, which is that within 4 Å whose 1s level the defect moves most, up or down. In, Ga and Zn count as bonded to O within 2.65, 2.35 and 2.5 Å, and to H within 2.45, 2.2 and 2.25, and H to O within 1.3.", "film's_making": "The film is modelled by 7 cubic, periodic and stoichiometric cells of 156 atoms, with no surface and no hydrogen of their own. A learned potential cooled each from a melt, at 10 K/ps from 1,900 to 700 K, at no pressure. 1 more of this film's cells was dropped for beginning to crystallise. r²SCAN relaxed the cells to zero pressure, though a cube keeps a shear stress of about 1 GPa, and aged them: it put a vacancy (neutral, and +2) or a proton at each O, or a hydride beside each metal atom, relaxed, undid that and relaxed again, and kept any form that was over 0.04 eV lower with no O–O or metal–metal bond. A wider search can still find lower ones. A sputtered or ALD film isn't made so, and its structure may differ.", "known_errors": "Against PySCF's r²SCAN with all electrons in 11 small molecules, the gradients at In, Ga and Zn were on average 10 to 12% too small with the usual potentials, and 2 to 4% with semicore ones, which free the next s and p shells. With either they were about 4% too small at O, and 3% too large at H. In four cells of amorphous InGaZnO₄, semicore potentials raised In's by 10%, Ga's by 9% and Zn's by 4%. No value here is corrected for that. In five defects' cells with the usual potentials, a cutoff of 600 eV or four k-points moved an element's in r²SCAN by under 1% on average. No larger cell was tried, and no second code has repeated a film.", "lab_check": "Against seven measured couplings of Zn, Ga and O in crystalline oxides and hydroxides, r²SCAN's median miss was 20%, which misses our bar of 15%, LAK's 20% and HSE06's 18%. r²SCAN's were 20 to 26% too small at three Ga, 43% at the one Zn, and up to 17% too large at three O. With semicore potentials, which we tried afterwards, its median miss was 18%. We found none at In or H, or in a film.", "series": "Quadrupole couplings: added H atoms in amorphous In–Zn oxide (In:Zn = 1:2)", "cell": {"name": "cell 4, site 146", "atoms_with_no_defect": "In24 Zn48 O84", "side_Å": 12.48, "film's_density_g/cm³": 6.17}, "charge": "−1", "hydrogen_is": "H on metal", "atoms_within_4_Å_of_the_defect_or_described_below,_by_their_numbers_in_this_cell,_xyz_in_Å": "H 156: 0.00 0.00 0.00; Zn 51: 0.07 -0.98 -1.32; In 17: 1.46 0.07 1.09; Zn 27: -0.01 2.20 -0.60; O 127: 0.71 2.05 1.34; O 142: 0.09 1.18 -2.28; O 77: -1.84 -1.14 -1.69; O 92: 0.83 -1.59 2.18; O 84: 0.43 -2.76 -0.56; O 146: -1.69 0.26 2.30; O 154: -2.03 2.18 -0.22; O 96: 3.14 -0.33 -0.18; O 101: 1.64 -1.26 -2.55; Zn 66: -0.47 1.59 2.86; In 20: -1.33 -1.73 2.62; Zn 41: -2.88 1.10 -1.68; In 13: -3.21 1.03 1.24; Zn 25: 0.77 -3.44 1.16; Zn 43: 3.04 -1.95 -1.37; O 152: 2.96 0.63 2.45; In 8: -3.24 -2.13 -0.55; Zn 50: 3.56 1.37 -1.17", "about_this_form": ["This form came from a search for H on metal, which usually isn't the lowest at this charge: in r²SCAN a hydroxyl beside a metal–metal bond is often lower."], "nuclei": [{"nucleus": "²H of atom 156", "is": "an H on metal", "neighbours_(and_how_many_O_each_metal_has)": "Zn at 1.64 Å (4 O), In at 1.83 Å (4 O); nearest O at 2.55 and 2.57 Å", "C_Q_MHz": {"r²SCAN": 0.059, "LAK": 0.061, "HSE06": 0.06}, "η": {"r²SCAN": 0.48, "LAK": 0.48, "HSE06": 0.48}}, {"nucleus": "¹⁷O of atom 142", "is": "the most changed O within 4 Å", "neighbours_(and_how_many_O_each_metal_has)": "Zn at 1.97 Å (4 O), Zn at 2.08 Å (5 O), In at 2.17 Å (6 O), Zn at 2.37 Å (4 O)", "from_the_defect_Å": 2.57, "in_the_perfect_film": "Zn at 1.92 Å (4 O), Zn at 1.93 Å (4 O), In at 2.25 Å (5 O), In at 2.58 Å (6 O)", "moved_from_there_Å": 1.49, "in_the_perfect_film_in_r²SCAN": {"C_Q_MHz": 3.14, "η": 0.54}, "C_Q_MHz": {"r²SCAN": -3.0, "LAK": -2.91, "HSE06": -3.12}, "η": {"r²SCAN": 0.83, "LAK": 0.81, "HSE06": 0.83}}, {"nucleus": "⁶⁷Zn of atom 51", "is": "the nearest metal to an H on metal", "neighbours": "O at 1.96, 1.97, 2.02 and 2.37 Å; H at 1.64 Å; nearest metal In at 2.97 Å", "from_the_defect_Å": 1.64, "in_the_perfect_film": "O at 1.88, 1.92, 1.97 and 2.07 Å; nearest metal In at 2.96 Å", "moved_from_there_Å": 0.1, "in_the_perfect_film_in_r²SCAN": {"C_Q_MHz": 30.5, "η": 0.7}, "C_Q_MHz": {"r²SCAN": 8.8, "LAK": 8.5, "HSE06": 8.5}, "η": {"r²SCAN": 0.83, "LAK": 0.92, "HSE06": 0.92}}], "other_atoms_within_4_Å": {"columns": "the atom (and its neighbours), its distance from the defect in Å, C_Q in MHz in the perfect film in r²SCAN, the same here in r²SCAN, LAK and HSE06, and η here in r²SCAN", "rows": ["In 17 (4 O and 1 H, was 5 O) 1.83 100 -194 -196 -205 0.85", "Zn 27 (4 O) 2.28 -18.0 -16.8 -17.2 -17.5 0.27", "O 127 (InZn3) 2.55 -1.40 -1.63 -1.58 -1.62 0.57", "O 77 (In2Zn2) 2.75 -3.17 -3.89 -3.67 -4.13 0.88", "O 92 (In2Zn2) 2.82 2.35 1.87 1.71 2.04 0.41", "O 84 (InZn2) 2.85 2.93 3.64 3.33 3.88 0.35", "O 146 (In2Zn) 2.87 4.35 4.99 4.50 5.26 0.63", "O 154 (InZn3) 2.99 -2.80 2.94 2.79 3.05 0.86", "O 96 (In2Zn2) 3.16 0.76 -1.03 -1.07 -0.99 0.85", "O 101 (In2Zn2) 3.29 -2.05 -1.13 -1.03 -1.21 0.79", "Zn 66 (4 O) 3.31 18.9 17.4 17.5 17.4 0.54", "In 20 (5 O) 3.41 -235 -222 -219 -234 0.92", "Zn 41 (5 O) 3.51 -12.7 -18.0 -18.4 -18.7 0.29", "In 13 (5 O) 3.60 124 -141 -140 -148 0.98", "Zn 25 (5 O) 3.71 -28.7 -24.9 -25.2 -25.8 0.96", "Zn 43 (4 O) 3.86 19.8 -19.8 -20.2 -20.4 0.90", "O 152 (In2Zn2, was In2Zn) 3.90 3.03 3.08 2.90 3.24 0.73", "In 8 (5 O) 3.91 225 211 210 225 0.47", "Zn 50 (4 O) 3.99 21.3 21.8 22.3 22.1 0.79"]}, "run_times": ["r²SCAN ground state, with core levels and field gradients, in VASP, 2 runs (156 to 157 atoms): 610 to 675 s each on 16 vCPUs (AMD EPYC).", "LAK ground state, with core levels and field gradients, in VASP (157 atoms): 596 s on 16 vCPUs (Intel Xeon).", "HSE06 ground state, with core levels and field gradients, in VASP (157 atoms): 1,753 s on 16 vCPUs (Intel Xeon)."]}